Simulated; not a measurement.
{"formula": "Mn2Ni3Rh3", "space_group": "Pmmm", "property": "orbital make-up of the electronic states", "method": {"name": "r²SCAN, with Löwdin's projections of the states", "program": "our DFT code", "known_error": "In our tests on 61 crystals, our DFT code and VASP agreed within 0.05 eV on a centre and 1 point on a share nine times in ten, but another choice of orbitals often changes a share by 10 to 60% of itself, and typically moves a centre by 0.1 eV, or by 0.3 for an early metal's d and 0.7 for a metal's p."}, "notes": ["Our DFT code projects the states on free atoms' orbitals, made orthogonal by Löwdin's method, and our own script averages over energy, so counts and shares are approximate.", "A shell's centre is the mean energy of the middle 80% of its filled states, over all its element's atoms, and its marks are the means around their 10% and 90% points. Its count includes its share of the bonds, so a formally empty shell has one too.", "Energies are from the Fermi level, and states are counted down to −12 eV. A shell may have gaps between its marks, so its centre is a mean and needn't be a level. Weight in a distant band can pull a mark far out, and the centre too.", "Densities of states are of both spins, and are converged to about 5%, except beside narrow peaks and in dips. Those at the Fermi level are averaged over about 0.1 eV, so beside a steep edge they take in its tail.", "The rest of the states lies in shells that aren't named, such as most elements' outer s, or in no orbital, as between the atoms. Most metals' empty p shells aren't projected on, so their neighbours' counts and shares take in part of that weight.", "The remaining notes are on the crystal's structure and ground state.", "r²SCAN can give a metal moments that are too large, or that the real one lacks, and can choose the wrong order."], "structure": {"cell": {"a": 3.723, "b": 3.729, "c": 7.242}, "sites": [["Mn", "2q", 0, 0, 0.2432], ["Ni", "1e", 0, 0.5, 0], ["Ni", "2t", 0.5, 0.5, 0.2466], ["Rh", "1b", 0.5, 0, 0], ["Rh", "1d", 0.5, 0, 0.5], ["Rh", "1g", 0, 0.5, 0.5]], "relaxed_in": "r²SCAN", "starting_structure": "a calculated one from the Alexandria database"}, "values": {"filled_shells": {"Mn 3d": {"electrons_per_atom": 5.6, "centre_eV": -2.68, "lower_mark_eV": -4.7, "upper_mark_eV": -0.7}, "Ni 3d": {"electrons_per_atom": 8.8, "centre_eV": -1.99, "lower_mark_eV": -3.9, "upper_mark_eV": -0.6}, "Rh 4d": {"electrons_per_atom": 8.4, "centre_eV": -2.78, "lower_mark_eV": -4.9, "upper_mark_eV": -0.5}}, "states_at_the_fermi_level_per_eV_per_atom": 0.85, "mean_states_per_eV_per_atom_in_ranges_from_the_fermi_level": {"−1.5 to 0 eV": 1.78, "−0.3 to 0 eV": 1.16, "0 to 0.3 eV": 0.71, "0 to 1.5 eV": 0.58}, "shares_at_the_fermi_level_percent": {"Rh 4d": 49, "Ni 3d": 28, "Mn 3d": 12, "the rest": 10}, "states_at_the_fermi_level_per_eV_per_atom_of_its_element": {"Mn 3d": 0.42, "Ni 3d": 0.64, "Rh 4d": 1.12}}, "ground_state": {"method": "r²SCAN", "program": "our DFT code", "energy_above_hull_meV_per_atom": 37, "magnetic_order": "antiferromagnetic"}, "notes_on_the_results": {"notes": ["Within 1.5 eV of the Fermi level the density of states, per eV and atom and averaged over about 0.1 eV, is highest (2.33) at −1.25 eV. Within 1.5 eV of the Fermi level it is lowest (0.26) at the upper end of that range."]}, "run_times": {"this_property": ["Our DFT code, r²SCAN single point with density of states (16 atoms, 300 k-points, 1,620-point k-mesh for the density of states, spin-polarised): 2.7 min on 16 vCPUs (Intel Xeon)."]}}